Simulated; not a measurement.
{"formula": "ZnCr2O6", "space_group": "C2/m", "property": "electric field gradients and quadrupole couplings", "method": {"name": "r²SCAN+U (U = 1 eV on Cr)", "program": "dft", "known_error": "In our tests on 74 crystals, none a known magnet or with a U, 83 quadrupole couplings lay typically 10% from the measured ones, but small ones can be far off, and in four salts with nearly degenerate d orbitals Fe's Mössbauer splittings were mostly 1.6 to 3 times too large."}, "notes": ["The gradients are for atoms at rest. Vzz is the tensor's principal value of largest size. A coupling is the size of eQVzz/h, for the isotope's tabulated quadrupole moment Q (Stone, IAEA, INDC(NDS)-0833, 2021). A site's number counts its element's sites in the structure's order.", "The gradients are those of the magnetic state, whose order, uneven filling of the orbitals or slight distortion can give a site a gradient or an asymmetry that the structure's symmetry forbids. Where it makes a site's atoms differ, the largest is given. An NQR line leaves out the hyperfine field of that order, which would split it.", "The remaining notes are on the crystal's structure and ground state.", "r²SCAN+U can choose the wrong magnetic order, or give one to a crystal that really has none."], "caution": "The crystal's structure or ground state is in some doubt; see the notes after the results.", "values": {"sites": {"Zn": {"Vzz_1e21_V_per_m2": 3.29, "asymmetry": 0.63, "Vzz_axis": "at 86° to its shortest bond (to O)", "isotope": "67Zn", "quadrupole_coupling_size_MHz": 9.69, "highest_NQR_line_MHz": 2.73}, "Cr": {"Vzz_1e21_V_per_m2": 8.26, "asymmetry": 0.57, "isotope": "53Cr", "quadrupole_coupling_size_MHz": 29.9, "highest_NQR_line_MHz": 15.8}, "O1": {"Vzz_1e21_V_per_m2": -3.85, "asymmetry": 0.21, "isotope": "17O", "quadrupole_coupling_size_MHz": 2.38, "highest_NQR_line_MHz": 0.709}, "O2": {"Vzz_1e21_V_per_m2": -5.89, "asymmetry": 0.52, "isotope": "17O", "quadrupole_coupling_size_MHz": 3.65, "highest_NQR_line_MHz": 1.04}, "O3": {"Vzz_1e21_V_per_m2": 4.66, "asymmetry": 0.16, "isotope": "17O", "quadrupole_coupling_size_MHz": 2.89, "highest_NQR_line_MHz": 0.862}}}, "structure": {"cell": {"a": 9.72, "b": 3.531, "c": 6.616, "beta": 101.97}, "sites": [["Zn", "2a", 0, 0, 0], ["Cr", "4i", 0.2409, 0, 0.679], ["O", "4i", 0.093, 0, 0.7484], ["O", "4i", 0.227, 0, 0.3866], ["O", "4i", 0.3802, 0, 0.8833]], "relaxed_in": "r²SCAN+U (U = 1 eV on Cr)", "starting_structure": "a calculated one from the Alexandria database"}, "ground_state": {"method": "r²SCAN+U", "program": "dft", "energy_above_hull_meV_per_atom": 122, "magnetic_order": "antiferromagnetic"}, "notes_on_the_results": {"notes": ["The remaining notes are on the crystal's structure and ground state.", "The electrons with a U may settle in several states, and this is the lowest that a search found in this cell.", "In our tests on oxides of tetravalent or pentavalent Cr, so narrow a gap in r²SCAN with a U was typically a quarter of HSE06's. So it may be several times too narrow, though the only one that we could set against measurement was too wide."]}, "run_times": {"this_property": ["r²SCAN+U single point with electric field gradients (18 atoms, 192 k-points, spin-polarised): 21 s on 16 vCPUs (AMD EPYC)."]}}